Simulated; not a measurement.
{"formula": "PtAg2Au4", "space_group": "C2/m", "property": "plasma frequency and Fermi velocity", "method": {"name": "r²SCAN", "program": "The DFT code and BoltzTraP2 26.3.1", "known_error": "In our tests on 28 metals, its plasma frequencies missed the measured ones by 13% in the median and were mostly too high, most of all in the magnets Fe and FeSn, at 1.7 and 2.6 times the measured."}, "notes": ["BoltzTraP2 interpolated the bands from 1326 irreducible k-points. The sums over the Fermi surface are at 300 K, without spin–orbit coupling. The plasma frequency is Drude's, unscreened. All electrons are taken to have one mean free path λ, which isn't calculated. Correlations that make electrons heavier are left out."], "structure": {"cell": {"a": 14.3, "b": 2.813, "c": 6.91, "beta": 117.25}, "sites": [["Pt", "2a", 0, 0, 0], ["Ag", "4i", 0.2218, 0, 0.1674], ["Au", "4i", 0.0861, 0, 0.7168], ["Au", "4i", 0.3797, 0, 0.6134]], "relaxed_in": "r²SCAN", "starting_structure": "a calculated one from the Alexandria database"}, "values": {"plasma_frequency_eV": 6.43, "rms_fermi_velocity_1e5_m_per_s": 9.7, "resistivity_times_mean_free_path_1e-16_ohm_m2": 12.1, "lowest_plasma_frequency_eV": 4.82, "highest_plasma_frequency_eV": 8.05, "resistivity_times_mean_free_path_along_best_axis_1e-16_ohm_m2": 7.74, "resistivity_times_mean_free_path_along_worst_axis_1e-16_ohm_m2": 21.0}, "ground_state": {"method": "r²SCAN", "program": "dft", "energy_above_hull_meV_per_atom": 78, "magnetic_order": "none"}, "notes_on_the_results": {"notes": ["The plasma frequency is 8.05 eV along b, 6.00 at 6° from c and 4.82 at 6° from the normal to the bc plane, with a root mean square of 6.43. On their own k-mesh, these sums have 0.30 states per eV and atom at the Fermi level.", "The resistivity times λ is 7.74 × 10⁻¹⁶ Ω m² along b, 13.9 at 10° from c and 21.0 at 10° from the normal to the bc plane, with a harmonic mean of 12.1."]}, "run_times": {"this_property": ["r²SCAN single point with band energies, 6 runs (7 atoms, 405 k-points): from 8 s (bands at 463 k-points) to 19 s (bands at 320 k-points) on 16 vCPUs, summing to 74 s.", "BoltzTraP2, band interpolation and Boltzmann transport, 3 runs (7 atoms, 8 bands): from 12 s (463 irreducible k-points) to 21 s (1,326 irreducible k-points) on 4 vCPUs (Intel Xeon), summing to 49 s.", "Together these used 23 vCPU-minutes."]}}